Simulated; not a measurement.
{"formula": "Li6FeF8", "space_group": "Immm", "property": "magnetic ground state among collinear orders", "method": {"name": "r²SCAN+U (U = 2.5 eV on Fe)", "program": "dft", "known_error": "On oxides and halides with a U in our tests, it told rightly whether a magnet has a net moment or is an antiferromagnet in 158 of 184, missed measured ordered moments by 0.3 μB on average, and gave an order to 10 of 11 that really have none. Its competing phases and elements may have used any of our builds. Put on one zero, their energies agreed within 0.13 meV per atom in nine of ten, but about one magnetic run in fifty ended in another state."}, "notes": ["The moments are spins alone, and a site's is that within a sphere whose radius is about 0.4 of its atom's shortest bond.", "A label such as F3 counts that element's sites, in the structure's order.", "In our tests on five chlorides and bromides, the gap in r²SCAN with a U was up to 1.5 eV too narrow. We have tested no fluoride, whose gap may be several eV too narrow.", "With a U, an order of the d orbitals can distort a crystal far more than it really does."], "caution": "Some of these results are doubtful; see the notes after them.", "structure": {"cell": {"a": 5.764, "b": 5.806, "c": 8.244}, "sites": [["Li", "2a", 0, 0, 0], ["Li", "2c", 0.5, 0.5, 0], ["Li", "8k", 0.25, 0.25, 0.25], ["Fe", "2b", 0, 0.5, 0.5], ["F", "4i", 0, 0, 0.2476], ["F", "4j", 0.5, 0, 0.2479], ["F", "8n", 0.2573, 0.2485, 0]], "relaxed_in": "r²SCAN+U (U = 2.5 eV on Fe)", "starting_structure": "a guess, made by putting other elements into a known structure and scaling its cell"}, "values": {"magnetic_order": "antiferromagnetic", "kind_of_order_is_decided_in_this_method": true, "net_moment_μB_per_formula_unit": 0.0, "site_moments_μB": {"Fe": [3.43, -3.43], "F3": [0.04, -0.04], "F2": [0.03, -0.03]}, "list_of_orders": [{"order": "the ground state's order (spins opposed in all of the Fe–Fe pairs at 5.76 Å and 3/5 at 5.81 Å)", "energy_meV_per_magnetic_atom": -0.5}, {"order": "spins opposed in none of the Fe–Fe pairs at 5.76 Å and 4/5 at 5.81 Å", "energy_meV_per_magnetic_atom": -0.5}, {"order": "spins opposed in none of the Fe–Fe pairs at 5.76 Å and 3/5 at 5.81 Å", "energy_meV_per_magnetic_atom": -0.4}, {"order": "spins opposed in all of the Fe–Fe pairs at 5.76 Å and 2/5 at 5.81 Å", "energy_meV_per_magnetic_atom": -0.4}, {"order": "parallel spins", "energy_meV_per_magnetic_atom": 0}]}, "ground_state": {"method": "r²SCAN+U", "program": "dft", "energy_above_hull_meV_per_atom": 66}, "notes_on_the_results": {"notes": ["By their coarse meshes of k-points, the list's energies can be several meV off.", "The lowest orders that were compared lie within 1 meV per magnetic atom of each other, so in this method the crystal would order only below about 10 K, if at all, unless other pairs of spins couple more strongly.", "The crystal's structure is within 0.1 Å of space group Fm-3m.", "The crystal's relaxation began in space group Fm-3m with 15 atoms in the primitive cell, and didn't keep that symmetry.", "Spins are opposed in all of the Fe–Fe pairs at 5.76 Å and in 3/5 at 5.81 Å. The spins form alternating (110) layers, 4.1 Å apart. In the usual cubic axes of the undistorted crystal, they are (100) layers.", "This is the lowest state found from six collinear starts. The list's distances and energies, per Fe, are from rougher runs with fewer k-points, on the structure relaxed from parallel spins. With the full k-points, and relaxed only where that promised a gain, this state lies 0.5 meV per Fe below parallel spins. Relaxing this order promised next to no gain, so its structure is the one to which the parallel start relaxed. The list leaves out the state without moments, which lies at +1416.", "The electrons with a U may settle in several states, and this is the lowest that a search found in this cell. The orbitals with a U have less symmetry than the starting structure, and the atoms were free to follow. A run that starts from free atoms' orbitals, with high parallel spins, ends instead in a metal. That lies 78 meV per atom above the lowest state that a search of the orbitals finds, with both on a starting guess that a learned potential had relaxed and DFT hadn't."]}}